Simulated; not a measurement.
{"material": "amorphous SiO₂ on Ga₂AsSb", "family": "amorphous insulators on silicon, germanium and other cubic channels", "design": {"channel": "Ga2AsSb", "host": "Si", "guest": null, "share": 0.1, "nitrogen": 0}, "what": "one periodic stack of amorphous SiO₂ and Ga₂AsSb(001), with two interfaces", "formula": "Ga48As20O118Sb20Si53", "method": "A stack is periodic, with two abrupt interfaces on Ga₂AsSb(001), and has no native oxide, interlayer, hydrogen or fixed charge. Both of the channel's faces end in Ga. The insulator has just enough extra anions to take the electrons of the faces' cut bonds. The channel is an unstrained, ordered cell of eight atoms, and not a random alloy. The insulator was melted and quenched between the faces by the learned potential PET-MAD, with every mass set to 25 u, under restraints that keep the channel whole, its back bonds free of anions, the anions apart and the film unpolarised. Then r²SCAN relaxed it for up to about eight steps at one k-point, with the channel's inner planes held, and lined up the two sides by the potentials at their atoms. The insulator's edges are medians over 6 cells of the glass alone, which PET-MAD quenched and r²SCAN relaxed. They are from PBE0 with 1/ε∞ of exact exchange, in one snapshot of PET-MAD's zero-point and 300 K vibrations. The channel's edges are HSE06's at r²SCAN's lattice, with the valence edge raised as spin–orbit coupling raises r²SCAN's. The code is our DFT code, but for the channel's lattice and spin–orbit shift and the glass's ε∞, which are VASP's.", "check_against_measurements": {"summary": "This method failed its check, against internal photoemission from one group on 12 channels and photoemission from seven groups on silicon. Between channels, a change in the insulator's conduction edge over the channel's valence edge was 0.68 eV off (root mean square), where 0.5 was allowed and predicting no change gives 0.70. A change of insulator was 0.69 eV off for electrons, against 0.64, and 0.87 for holes, against 0.92. Without silica, both were about twice as far off as predicting no change. Against internal photoemission, the conduction edges of insulators other than silica lay 0.5 eV too low on silicon, on average, and 0.5 eV too high on germanium. Barriers for holes were 0.7 eV too high on average, and Al₂O₃'s and HfO₂'s on silicon 0.9 to 2.3 eV too high. Nine of the alloy channels weren't compared, SiGe among them. The channel's gap, which the barrier for electrons subtracts, is unchecked, as are the density, the permittivity and the bonds.", "properties": {}}, "caveats": ["The potential feels no long-range field, and it sets where the ions near the interface end up, and so the interface's dipole. Melting eight pairs again in r²SCAN moved their mean barriers by up to 0.7 eV, and the standard errors leave that out.", "A stack has a gap if r²SCAN gives it over 0.3 eV at its one k-point. The others are averaged in, and the mean is unsound if they are the majority.", "By our own rule, a cell is partly crystallised if its cations' strongest Bragg peak is over half a perfect crystal's. Glassy ones have 0.15 to 0.4 of it, and some lie between.", "The hybrid's gaps of these glasses can miss those of real films by about 2 eV either way. Silica's is 9.9 eV against a measured 8.9 (Afanas'ev and Stesmans, 2000)."], "this_stack": {"electron_barrier_ev": 4.089, "hole_barrier_ev": 5.336, "r2scan_gap_at_one_k_point_ev": 0.894}, "mean_of_all_stacks": {"electron_barrier_ev": 3.805, "hole_barrier_ev": 5.62, "percent_with_a_gap": 80.0}, "partly_crystallised": false, "strongest_bragg_peak_of_the_cations": 0.175, "mean_atom_of_the_channel_faces": {"bonds_to_insulator_anions": 1.875, "bonds_to_insulator_cations": 0.125, "bonds_along_the_face": 0.125, "share_with_under_four_bonds": 0.125}, "largest_force_left_ev_angstrom": 0.628, "quench_ps": 13.8, "structure_from_learned_potential": {"lattice_angstrom": [[11.814, 0.0, 0.0], [0.0, 11.814, 0.0], [0.0, 0.0, 34.548]], "sites_fractional": [["Ga", 0.9792, 0.9805, 0.4246], ["Ga", 0.2888, 0.2622, 0.4225], ["Ga", 0.0503, 0.5339, 0.4108], ["Ga", 0.256, 0.7767, 0.4214], ["Ga", 0.4611, 0.957, 0.4408], ["Ga", 0.7713, 0.3, 0.4138], ["Ga", 0.4019, 0.4982, 0.4417], ["Ga", 0.7692, 0.7616, 0.4358], ["As", 0.1395, 0.3685, 0.3824], ["Sb", 0.3893, 0.104, 0.3859], ["As", 0.1179, 0.8812, 0.3828], ["Sb", 0.3769, 0.6326, 0.3839], ["As", 0.6136, 0.3948, 0.386], ["Sb", 0.8665, 0.1241, 0.383], ["As", 0.6254, 0.8723, 0.3943], ["Sb", 0.8734, 0.6337, 0.3831], ["Ga", 0.0099, 0.2497, 0.3417], ["Ga", 0.2416, 0.0043, 0.342], ["Ga", 0.0103, 0.7522, 0.3403], ["Ga", 0.2455, 0.5018, 0.3408], ["Ga", 0.5149, 0.2499, 0.3447], ["Ga", 0.7312, 0.9952, 0.3434], ["Ga", 0.5227, 0.7542, 0.3444], ["Ga", 0.7388, 0.4974, 0.3417], ["As", 0.125, 0.125, 0.2992], ["Sb", 0.375, 0.375, 0.2992], ["As", 0.125, 0.625, 0.2992], ["Sb", 0.375, 0.875, 0.2992], ["As", 0.625, 0.125, 0.2992], ["Sb", 0.875, 0.375, 0.2992], ["As", 0.625, 0.625, 0.2992], ["Sb", 0.875, 0.875, 0.2992], ["Ga", 0.0087, 0.0, 0.2565], ["Ga", 0.2413, 0.25, 0.2565], ["Ga", 0.0087, 0.5, 0.2565], ["Ga", 0.2413, 0.75, 0.2565], ["Ga", 0.5087, 0.0, 0.2565], ["Ga", 0.7413, 0.25, 0.2565], ["Ga", 0.5087, 0.5, 0.2565], ["Ga", 0.7413, 0.75, 0.2565], ["As", 0.125, 0.375, 0.2137], ["Sb", 0.375, 0.125, 0.2137], ["As", 0.125, 0.875, 0.2137], ["Sb", 0.375, 0.625, 0.2137], ["As", 0.625, 0.375, 0.2137], ["Sb", 0.875, 0.125, 0.2137], ["As", 0.625, 0.875, 0.2137], ["Sb", 0.875, 0.625, 0.2137], ["Ga", 0.0087, 0.25, 0.171], ["Ga", 0.2413, 0.0, 0.171], ["Ga", 0.0087, 0.75, 0.171], ["Ga", 0.2413, 0.5, 0.171], ["Ga", 0.5087, 0.25, 0.171], ["Ga", 0.7413, 0.0, 0.171], ["Ga", 0.5087, 0.75, 0.171], ["Ga", 0.7413, 0.5, 0.171], ["As", 0.125, 0.125, 0.1282], ["Sb", 0.375, 0.375, 0.1282], ["As", 0.125, 0.625, 0.1282], ["Sb", 0.375, 0.875, 0.1282], ["As", 0.625, 0.125, 0.1282], ["Sb", 0.875, 0.375, 0.1282], ["As", 0.625, 0.625, 0.1282], ["Sb", 0.875, 0.875, 0.1282], ["Ga", 0.0112, 0.0088, 0.0845], ["Ga", 0.2386, 0.2469, 0.0852], ["Ga", 0.0109, 0.5044, 0.0865], ["Ga", 0.2494, 0.7422, 0.0846], ["Ga", 0.5063, 0.0094, 0.0849], ["Ga", 0.7389, 0.2487, 0.0842], ["Ga", 0.5124, 0.5048, 0.0834], ["Ga", 0.7422, 0.7466, 0.0866], ["As", 0.1209, 0.3776, 0.0463], ["Sb", 0.3593, 0.1146, 0.0414], ["As", 0.1306, 0.8716, 0.0455], ["Sb", 0.3921, 0.6358, 0.0382], ["As", 0.6312, 0.3791, 0.0411], ["Sb", 0.89, 0.145, 0.0423], ["As", 0.6387, 0.8845, 0.0484], ["Sb", 0.875, 0.6236, 0.0434], ["Ga", 0.9606, 0.3261, 0.9987], ["Ga", 0.2599, 0.9014, 0.9918], ["Ga", 0.9781, 0.7846, 0.0059], ["Ga", 0.2573, 0.4808, 0.0068], ["Ga", 0.4553, 0.2941, 0.0136], ["Ga", 0.7812, 0.984, 0.008], ["Ga", 0.5319, 0.7815, 0.9992], ["Ga", 0.7946, 0.4616, 0.9975], ["O", 0.2161, 0.3558, 0.5309], ["O", 0.9542, 0.3607, 0.8844], ["O", 0.4033, 0.3631, 0.42], ["O", 0.7033, 0.9057, 0.799], ["O", 0.4971, 0.0201, 0.8427], ["O", 0.5029, 0.1369, 0.6359], ["O", 0.1208, 0.0244, 0.7041], ["O", 0.7538, 0.5485, 0.9565], ["O", 0.359, 0.5866, 0.636], ["Si", 0.0743, 0.6895, 0.6083], ["Si", 0.5676, 0.0066, 0.526], ["O", 0.4322, 0.9383, 0.9093], ["O", 0.9749, 0.92, 0.9084], ["O", 0.5375, 0.3261, 0.7597], ["Si", 0.9536, 0.7863, 0.9142], ["Si", 0.9532, 0.3946, 0.4807], ["O", 0.6476, 0.6913, 0.8168], ["O", 0.3592, 0.4877, 0.4905], ["Si", 0.9438, 0.8407, 0.4996], ["Si", 0.6305, 0.3115, 0.8866], ["Si", 0.2775, 0.5346, 0.6694], ["O", 0.4962, 0.4261, 0.828], ["Si", 0.9243, 0.4693, 0.6234], ["O", 0.5084, 0.8057, 0.7299], ["O", 0.8585, 0.4953, 0.7426], ["Si", 0.6715, 0.6248, 0.5143], ["Si", 0.1675, 0.5726, 0.8105], ["Si", 0.7188, 0.887, 0.6368], ["O", 0.1928, 0.6319, 0.9084], ["O", 0.7899, 0.8029, 0.6082], ["O", 0.1676, 0.5715, 0.5165], ["Si", 0.8651, 0.416, 0.8551], ["Si", 0.0705, 0.0812, 0.8045], ["O", 0.8635, 0.5052, 0.664], ["Si", 0.733, 0.7709, 0.7922], ["Si", 0.7945, 0.4097, 0.5471], ["Si", 0.8938, 0.1724, 0.7523], ["Si", 0.2707, 0.4804, 0.5251], ["O", 0.9364, 0.9566, 0.5879], ["Si", 0.8922, 0.0475, 0.6194], ["O", 0.7408, 0.3695, 0.8676], ["O", 0.8326, 0.7515, 0.9312], ["O", 0.0326, 0.3007, 0.9536], ["Si", 0.4576, 0.1514, 0.8415], ["Si", 0.3471, 0.5625, 0.749], ["O", 0.8579, 0.7402, 0.8084], ["O", 0.5466, 0.8721, 0.5353], ["Si", 0.5389, 0.9502, 0.8801], ["O", 0.0601, 0.3129, 0.4788], ["O", 0.8085, 0.9847, 0.6502], ["O", 0.0292, 0.0843, 0.4588], ["O", 0.1601, 0.0408, 0.8884], ["O", 0.0042, 0.1781, 0.7801], ["O", 0.6231, 0.9529, 0.6117], ["O", 0.2997, 0.9169, 0.7417], ["O", 0.0195, 0.5643, 0.6128], ["Si", 0.8066, 0.4037, 0.7722], ["O", 0.5275, 0.0268, 0.4821], ["Si", 0.639, 0.8294, 0.717], ["Si", 0.1619, 0.9349, 0.7364], ["Si", 0.091, 0.6214, 0.4829], ["O", 0.6883, 0.6455, 0.8923], ["Si", 0.7033, 0.0104, 0.7681], ["Si", 0.4125, 0.9982, 0.9505], ["O", 0.4998, 0.0714, 0.5611], ["O", 0.8276, 0.4474, 0.5909], ["O", 0.8084, 0.2801, 0.7516], ["Si", 0.7225, 0.6684, 0.9372], ["O", 0.9671, 0.1431, 0.9037], ["O", 0.3419, 0.4776, 0.8845], ["Si", 0.5093, 0.0281, 0.6052], ["O", 0.4662, 0.1699, 0.7174], ["O", 0.5633, 0.2269, 0.8571], ["O", 0.696, 0.0577, 0.5322], ["Si", 0.0958, 0.361, 0.6668], ["O", 0.6853, 0.4572, 0.7853], ["O", 0.3283, 0.6972, 0.7452], ["O", 0.3497, 0.1685, 0.8702], ["Si", 0.3751, 0.9319, 0.6581], ["O", 0.3187, 0.0567, 0.6692], ["O", 0.579, 0.8268, 0.8693], ["O", 0.8995, 0.1282, 0.5208], ["O", 0.7071, 0.4951, 0.5252], ["O", 0.6608, 0.6919, 0.5563], ["O", 0.0013, 0.3575, 0.6322], ["O", 0.6141, 0.1127, 0.7739], ["O", 0.0284, 0.9405, 0.5129], ["Si", 0.5333, 0.7392, 0.5449], ["Si", 0.0488, 0.1239, 0.684], ["O", 0.1543, 0.5646, 0.979], ["Si", 0.941, 0.6618, 0.8345], ["O", 0.2819, 0.025, 0.9603], ["O", 0.9362, 0.1532, 0.7086], ["O", 0.8531, 0.3666, 0.4514], ["Si", 0.0861, 0.7156, 0.6915], ["O", 0.884, 0.3818, 0.8101], ["Si", 0.7887, 0.1492, 0.5477], ["O", 0.1118, 0.9772, 0.7772], ["O", 0.1129, 0.8133, 0.7225], ["O", 0.1533, 0.2608, 0.8905], ["O", 0.7134, 0.0704, 0.9719], ["Si", 0.3727, 0.8099, 0.7247], ["O", 0.6766, 0.9582, 0.7261], ["O", 0.548, 0.4148, 0.8999], ["Si", 0.5099, 0.1936, 0.7614], ["O", 0.4997, 0.1054, 0.9536], ["O", 0.9147, 0.4163, 0.5243], ["O", 0.6695, 0.8096, 0.6717], ["O", 0.747, 0.6733, 0.4789], ["O", 0.1775, 0.1472, 0.8234], ["O", 0.6625, 0.2363, 0.9244], ["O", 0.2541, 0.7652, 0.967], ["O", 0.821, 0.138, 0.5935], ["Si", 0.2392, 0.5602, 0.8728], ["O", 0.4917, 0.619, 0.8652], ["O", 0.7472, 0.281, 0.5434], ["O", 0.2602, 0.6476, 0.8358], ["O", 0.7148, 0.7489, 0.7459], ["O", 0.5353, 0.6556, 0.5054], ["Si", 0.6331, 0.1077, 0.938], ["O", 0.8783, 0.5527, 0.8533], ["O", 0.1282, 0.2349, 0.6801], ["O", 0.8276, 0.0635, 0.7688], ["O", 0.2056, 0.6876, 0.5942], ["O", 0.1192, 0.1492, 0.5255], ["O", 0.6241, 0.7353, 0.9604], ["O", 0.9849, 0.73, 0.8728], ["Si", 0.4709, 0.4848, 0.8696], ["Si", 0.8879, 0.8329, 0.5773], ["Si", 0.0258, 0.2682, 0.9089], ["O", 0.2103, 0.4252, 0.6532], ["O", 0.0387, 0.4301, 0.7028], ["O", 0.0053, 0.5199, 0.466], ["O", 0.326, 0.5179, 0.5654], ["Si", 0.022, 0.0288, 0.8855], ["Si", 0.331, 0.6294, 0.5923], ["O", 0.1535, 0.6455, 0.4412], ["O", 0.4943, 0.969, 0.6811], ["O", 0.4213, 0.1782, 0.797], ["O", 0.9939, 0.0262, 0.8391], ["Si", 0.4496, 0.1014, 0.6784], ["O", 0.2343, 0.5217, 0.7733], ["O", 0.8934, 0.898, 0.9895], ["O", 0.4292, 0.712, 0.5744], ["O", 0.6389, 0.0203, 0.9017], ["O", 0.3672, 0.3887, 0.9876], ["O", 0.2603, 0.221, 0.4714], ["Si", 0.2136, 0.1555, 0.8687], ["O", 0.3502, 0.5004, 0.7072], ["O", 0.1877, 0.6271, 0.6848], ["O", 0.9952, 0.7491, 0.5766], ["O", 0.9782, 0.6476, 0.7081], ["O", 0.0172, 0.7265, 0.4957], ["Si", 0.1668, 0.6728, 0.9517], ["O", 0.8463, 0.8307, 0.5322], ["O", 0.1473, 0.485, 0.8474], ["O", 0.3483, 0.8577, 0.4524], ["O", 0.0454, 0.6328, 0.8045], ["Si", 0.6026, 0.6964, 0.8609], ["Si", 0.0184, 0.0766, 0.5053], ["Si", 0.9332, 0.5191, 0.7047], ["O", 0.0022, 0.0941, 0.6412], ["O", 0.8889, 0.8687, 0.4561], ["Si", 0.5491, 0.4395, 0.7851], ["O", 0.4036, 0.9377, 0.6126], ["O", 0.0396, 0.74, 0.9503], ["O", 0.3375, 0.8147, 0.6778], ["Si", 0.1683, 0.2583, 0.5021], ["O", 0.4329, 0.901, 0.9853], ["O", 0.4715, 0.5387, 0.7668], ["O", 0.0611, 0.7631, 0.6481]]}, "structure_after_r2scan": {"lattice_angstrom": [[11.814, 0.0, 0.0], [0.0, 11.814, 0.0], [0.0, 0.0, 34.548]], "sites_fractional": [["Ga", 0.956, 0.973, 0.4225], ["Ga", 0.3124, 0.2812, 0.4335], ["Ga", 0.0454, 0.5315, 0.4103], ["Ga", 0.2393, 0.7706, 0.421], ["Ga", 0.4423, 0.9559, 0.4362], ["Ga", 0.7492, 0.2923, 0.4094], ["Ga", 0.4041, 0.5188, 0.4569], ["Ga", 0.7482, 0.7554, 0.4308], ["As", 0.1473, 0.371, 0.3858], ["Sb", 0.3799, 0.1193, 0.3876], ["As", 0.1065, 0.8804, 0.3827], ["Sb", 0.3731, 0.6249, 0.3896], ["As", 0.599, 0.3967, 0.3831], ["Sb", 0.8593, 0.1243, 0.3802], ["As", 0.6115, 0.8711, 0.3916], ["Sb", 0.8681, 0.629, 0.3822], ["Ga", 0.0139, 0.2519, 0.3431], ["Ga", 0.2382, 0.0058, 0.3433], ["Ga", 0.0058, 0.7488, 0.3398], ["Ga", 0.2465, 0.5022, 0.3421], ["Ga", 0.5121, 0.2477, 0.3425], ["Ga", 0.7264, 0.9909, 0.3421], ["Ga", 0.5113, 0.7462, 0.3448], ["Ga", 0.7341, 0.4936, 0.3407], ["As", 0.125, 0.125, 0.2992], ["Sb", 0.375, 0.375, 0.2992], ["As", 0.125, 0.625, 0.2992], ["Sb", 0.375, 0.875, 0.2992], ["As", 0.625, 0.125, 0.2992], ["Sb", 0.875, 0.375, 0.2992], ["As", 0.625, 0.625, 0.2992], ["Sb", 0.875, 0.875, 0.2992], ["Ga", 0.0087, 0.0, 0.2565], ["Ga", 0.2413, 0.25, 0.2565], ["Ga", 0.0087, 0.5, 0.2565], ["Ga", 0.2413, 0.75, 0.2565], ["Ga", 0.5087, 0.0, 0.2565], ["Ga", 0.7413, 0.25, 0.2565], ["Ga", 0.5087, 0.5, 0.2565], ["Ga", 0.7413, 0.75, 0.2565], ["As", 0.125, 0.375, 0.2137], ["Sb", 0.375, 0.125, 0.2137], ["As", 0.125, 0.875, 0.2137], ["Sb", 0.375, 0.625, 0.2137], ["As", 0.625, 0.375, 0.2137], ["Sb", 0.875, 0.125, 0.2137], ["As", 0.625, 0.875, 0.2137], ["Sb", 0.875, 0.625, 0.2137], ["Ga", 0.0087, 0.25, 0.171], ["Ga", 0.2413, 0.0, 0.171], ["Ga", 0.0087, 0.75, 0.171], ["Ga", 0.2413, 0.5, 0.171], ["Ga", 0.5087, 0.25, 0.171], ["Ga", 0.7413, 0.0, 0.171], ["Ga", 0.5087, 0.75, 0.171], ["Ga", 0.7413, 0.5, 0.171], ["As", 0.125, 0.125, 0.1282], ["Sb", 0.375, 0.375, 0.1282], ["As", 0.125, 0.625, 0.1282], ["Sb", 0.375, 0.875, 0.1282], ["As", 0.625, 0.125, 0.1282], ["Sb", 0.875, 0.375, 0.1282], ["As", 0.625, 0.625, 0.1282], ["Sb", 0.875, 0.875, 0.1282], ["Ga", 0.0061, 0.0114, 0.0846], ["Ga", 0.22, 0.2542, 0.0839], ["Ga", 0.0072, 0.5059, 0.086], ["Ga", 0.2486, 0.7402, 0.0868], ["Ga", 0.5145, 0.9955, 0.0851], ["Ga", 0.7406, 0.2473, 0.0841], ["Ga", 0.5132, 0.5037, 0.085], ["Ga", 0.7423, 0.7476, 0.0864], ["As", 0.1107, 0.3803, 0.0423], ["Sb", 0.3657, 0.1297, 0.0394], ["As", 0.1238, 0.8633, 0.0482], ["Sb", 0.3863, 0.6291, 0.041], ["As", 0.6315, 0.3827, 0.0412], ["Sb", 0.8865, 0.1451, 0.0395], ["As", 0.6438, 0.8846, 0.045], ["Sb", 0.8669, 0.619, 0.0423], ["Ga", 0.9454, 0.3248, 0.9952], ["Ga", 0.2518, 0.8881, 0.9959], ["Ga", 0.9742, 0.7743, 0.0061], ["Ga", 0.2538, 0.4839, 0.0053], ["Ga", 0.4616, 0.3152, 0.009], ["Ga", 0.7874, 0.984, 0.0026], ["Ga", 0.5246, 0.7683, 0.0044], ["Ga", 0.7847, 0.4637, 0.9946], ["O", 0.1607, 0.3529, 0.5301], ["O", 0.9101, 0.3443, 0.8799], ["O", 0.431, 0.3737, 0.443], ["O", 0.6668, 0.9006, 0.7982], ["O", 0.4444, 0.0013, 0.8448], ["O", 0.4652, 0.1122, 0.6321], ["O", 0.0789, 0.0144, 0.7022], ["O", 0.7303, 0.5401, 0.9529], ["O", 0.3203, 0.5804, 0.6339], ["Si", 0.0346, 0.6794, 0.6043], ["Si", 0.5343, 0.9859, 0.5224], ["O", 0.3909, 0.9684, 0.9183], ["O", 0.9545, 0.9096, 0.9096], ["O", 0.4915, 0.3123, 0.757], ["Si", 0.9293, 0.7769, 0.9148], ["Si", 0.9308, 0.383, 0.4751], ["O", 0.5934, 0.6996, 0.8202], ["O", 0.281, 0.498, 0.4867], ["Si", 0.9042, 0.835, 0.4978], ["Si", 0.598, 0.2883, 0.8814], ["Si", 0.2362, 0.5247, 0.6663], ["O", 0.4621, 0.4099, 0.8261], ["Si", 0.8904, 0.4556, 0.6167], ["O", 0.4595, 0.7848, 0.7267], ["O", 0.8113, 0.472, 0.7342], ["Si", 0.6397, 0.6029, 0.5066], ["Si", 0.1233, 0.5609, 0.8097], ["Si", 0.6738, 0.8638, 0.6349], ["O", 0.1779, 0.6261, 0.9062], ["O", 0.7473, 0.7831, 0.6056], ["O", 0.111, 0.5749, 0.5221], ["Si", 0.8245, 0.4075, 0.8514], ["Si", 0.0304, 0.0633, 0.8038], ["O", 0.8265, 0.4903, 0.6568], ["Si", 0.6859, 0.7635, 0.7936], ["Si", 0.7647, 0.3902, 0.5406], ["Si", 0.8549, 0.1604, 0.7515], ["Si", 0.2121, 0.4784, 0.5255], ["O", 0.8912, 0.9415, 0.5875], ["Si", 0.8444, 0.0321, 0.6185], ["O", 0.699, 0.3576, 0.8608], ["O", 0.8103, 0.7467, 0.9341], ["O", 0.0086, 0.3021, 0.9484], ["Si", 0.4196, 0.1349, 0.8382], ["Si", 0.2975, 0.5475, 0.7475], ["O", 0.8097, 0.7258, 0.8091], ["O", 0.5086, 0.8473, 0.5259], ["Si", 0.4847, 0.9416, 0.8844], ["O", 0.0332, 0.2957, 0.472], ["O", 0.7569, 0.9678, 0.6478], ["O", 0.003, 0.0706, 0.4588], ["O", 0.133, 0.0376, 0.8885], ["O", 0.9569, 0.1619, 0.7827], ["O", 0.5745, 0.92, 0.6087], ["O", 0.2521, 0.9013, 0.74], ["O", 0.9858, 0.5514, 0.6072], ["Si", 0.7629, 0.3931, 0.7683], ["O", 0.5047, 0.0205, 0.479], ["Si", 0.5914, 0.8106, 0.7163], ["Si", 0.1148, 0.9208, 0.7339], ["Si", 0.0548, 0.6191, 0.483], ["O", 0.6588, 0.6592, 0.8923], ["Si", 0.6649, 0.9976, 0.7647], ["Si", 0.4162, 0.0013, 0.9624], ["O", 0.4594, 0.0411, 0.5576], ["O", 0.7951, 0.4346, 0.5838], ["O", 0.7635, 0.2625, 0.7536], ["Si", 0.6991, 0.6647, 0.9372], ["O", 0.9374, 0.1333, 0.9033], ["O", 0.3042, 0.4554, 0.8804], ["Si", 0.4654, 0.0016, 0.602], ["O", 0.4358, 0.1507, 0.7137], ["O", 0.5322, 0.204, 0.8515], ["O", 0.6612, 0.0366, 0.5323], ["Si", 0.0597, 0.3473, 0.6606], ["O", 0.6409, 0.4484, 0.7799], ["O", 0.2775, 0.682, 0.7433], ["O", 0.3139, 0.1708, 0.8655], ["Si", 0.3283, 0.9157, 0.6559], ["O", 0.2792, 0.0432, 0.6671], ["O", 0.4959, 0.8089, 0.8779], ["O", 0.8651, 0.1112, 0.5196], ["O", 0.6796, 0.4758, 0.5173], ["O", 0.6191, 0.6701, 0.5478], ["O", 0.9676, 0.3439, 0.6253], ["O", 0.5831, 0.1052, 0.7714], ["O", 0.994, 0.9276, 0.5132], ["Si", 0.492, 0.7165, 0.5374], ["Si", 0.0098, 0.1154, 0.6819], ["O", 0.1566, 0.5794, 0.9798], ["Si", 0.8984, 0.6527, 0.835], ["O", 0.3047, 0.0551, 0.9864], ["O", 0.9073, 0.1606, 0.7086], ["O", 0.8332, 0.3667, 0.4443], ["Si", 0.0399, 0.7019, 0.6877], ["O", 0.8459, 0.3881, 0.8055], ["Si", 0.7527, 0.1319, 0.5456], ["O", 0.0619, 0.9606, 0.7746], ["O", 0.0643, 0.8012, 0.7185], ["O", 0.1141, 0.256, 0.8832], ["O", 0.741, 0.0481, 0.9578], ["Si", 0.3237, 0.7938, 0.7228], ["O", 0.623, 0.9408, 0.725], ["O", 0.5091, 0.382, 0.8979], ["Si", 0.4741, 0.1781, 0.7582], ["O", 0.5226, 0.0859, 0.9647], ["O", 0.8858, 0.3926, 0.5187], ["O", 0.6297, 0.7888, 0.6715], ["O", 0.7063, 0.662, 0.4719], ["O", 0.1431, 0.1262, 0.8198], ["O", 0.6443, 0.2131, 0.9173], ["O", 0.23, 0.7873, 0.9575], ["O", 0.7794, 0.1253, 0.592], ["Si", 0.2076, 0.5469, 0.8703], ["O", 0.4625, 0.5934, 0.8694], ["O", 0.7122, 0.2634, 0.5389], ["O", 0.2257, 0.631, 0.8322], ["O", 0.6646, 0.7355, 0.7477], ["O", 0.4955, 0.6184, 0.4978], ["Si", 0.6339, 0.0858, 0.9344], ["O", 0.8377, 0.5436, 0.8546], ["O", 0.0935, 0.2207, 0.6732], ["O", 0.7917, 0.0422, 0.7594], ["O", 0.1681, 0.6844, 0.5924], ["O", 0.0859, 0.1408, 0.524], ["O", 0.6022, 0.7267, 0.9621], ["O", 0.9477, 0.7221, 0.8721], ["Si", 0.4359, 0.4604, 0.8688], ["Si", 0.8446, 0.819, 0.5749], ["Si", 0.9913, 0.2613, 0.9048], ["O", 0.1739, 0.4147, 0.6484], ["O", 0.999, 0.4143, 0.6965], ["O", 0.9873, 0.5083, 0.464], ["O", 0.2795, 0.5057, 0.5647], ["Si", 0.995, 0.0191, 0.8863], ["Si", 0.2901, 0.6196, 0.5899], ["O", 0.1278, 0.6499, 0.4438], ["O", 0.4505, 0.9471, 0.6778], ["O", 0.3853, 0.1536, 0.793], ["O", 0.963, 0.0086, 0.8403], ["Si", 0.4127, 0.0815, 0.6751], ["O", 0.1837, 0.5068, 0.7714], ["O", 0.9042, 0.896, 0.9899], ["O", 0.3903, 0.6933, 0.5677], ["O", 0.6018, 0.9972, 0.9], ["O", 0.3576, 0.3894, 0.9828], ["O", 0.2429, 0.219, 0.4748], ["Si", 0.1792, 0.149, 0.8646], ["O", 0.3036, 0.489, 0.7051], ["O", 0.1431, 0.6151, 0.6805], ["O", 0.9537, 0.7374, 0.5727], ["O", 0.9344, 0.6299, 0.7041], ["O", 0.9656, 0.7153, 0.4918], ["Si", 0.154, 0.6776, 0.9483], ["O", 0.804, 0.8233, 0.5296], ["O", 0.1051, 0.4777, 0.8478], ["O", 0.3341, 0.8551, 0.4501], ["O", 0.0021, 0.6238, 0.8045], ["Si", 0.5546, 0.692, 0.865], ["Si", 0.987, 0.064, 0.5048], ["Si", 0.8917, 0.501, 0.6984], ["O", 0.9519, 0.0783, 0.6416], ["O", 0.8552, 0.8677, 0.4541], ["Si", 0.5054, 0.4261, 0.7822], ["O", 0.3548, 0.9178, 0.6101], ["O", 0.0201, 0.7257, 0.948], ["O", 0.2865, 0.801, 0.676], ["Si", 0.1354, 0.2496, 0.5003], ["O", 0.4195, 0.8858, 0.9893], ["O", 0.4213, 0.5229, 0.7657], ["O", 0.0139, 0.7498, 0.6444]]}, "definitions": "The barrier for holes is the channel's valence edge less the insulator's, and that for electrons is the insulator's conduction edge less the channel's. By our own rule, the glass's valence edge passes over one filled level for every 20 anions, which in oxides usually puts it 0.2 to 0.7 eV under the highest, and with nitrogen can put it further. Its conduction edge passes over up to as many empty levels that are spread over fewer than ten atoms.", "run_times": ["r²SCAN and HSE06 on the channel's crystal in our DFT code (8 atoms): 91 s on 16 vCPUs (AMD EPYC).", "melt, quench and vibrations of the glass with PET-MAD, 6 runs (117 atoms): 2,438 to 2,602 s each on 4 vCPUs (AMD EPYC).", "r²SCAN relaxation of the glass in our DFT code, 6 runs (117 atoms): 114 to 294 s each on 16 vCPUs (AMD EPYC, Intel Xeon).", "levels of the glass in our DFT code, once with HSE06 and twice with dielectric-dependent PBE0, 6 runs (117 atoms): 205 to 374 s each on 16 vCPUs (AMD EPYC, Intel Xeon).", "melt and quench of the insulator on the channel with PET-MAD, 10 runs (259 atoms): 709 to 1,507 s each on 16 vCPUs (AMD EPYC, Intel Xeon).", "r²SCAN relaxation of the stack in our DFT code, 10 runs (259 atoms): 212 to 640 s each on 16 vCPUs (AMD EPYC, Intel Xeon)."]}